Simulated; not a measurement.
{"formula": "VSe3", "space_group": "P2_1/m", "property": "electric field gradients and quadrupole couplings", "method": {"name": "r²SCAN+rVV10", "program": "dft", "known_error": "In our tests on 74 crystals, none a known magnet or with a U, 83 quadrupole couplings lay typically 10% from the measured ones, but small ones can be far off, and in four salts with nearly degenerate d orbitals Fe's Mössbauer splittings were mostly 1.6 to 3 times too large."}, "notes": ["The gradients are for atoms at rest. Vzz is the tensor's principal value of largest size. A coupling is the size of eQVzz/h, for the isotope's tabulated quadrupole moment Q (Stone, IAEA, INDC(NDS)-0833, 2021). A site's number counts its element's sites in the structure's order.", "The gradients are those of the magnetic state, whose order, uneven filling of the orbitals or slight distortion can give a site a gradient or an asymmetry that the structure's symmetry forbids. Where it makes a site's atoms differ, the largest is given. An NQR line leaves out the hyperfine field of that order, which would split it.", "The remaining notes are on the crystal's structure and ground state.", "A non-collinear magnetic order, of which none was calculated, may be lower.", "r²SCAN+rVV10 can choose the wrong magnetic order, or give one to a crystal that really has none."], "caution": "The crystal's structure or ground state is in some doubt; see the notes after the results.", "values": {"sites": {"V": {"Vzz_1e21_V_per_m2": 8.04, "asymmetry": 0.13, "Vzz_axis": "at 87° to its shortest bond (to Se)", "isotope": "51V", "quadrupole_coupling_size_MHz": 10.1, "highest_NQR_line_MHz": 2.16}, "Se1": {"Vzz_1e21_V_per_m2": 40.6, "asymmetry": 0.18}, "Se2": {"Vzz_1e21_V_per_m2": 39.7, "asymmetry": 0.2}, "Se3": {"Vzz_1e21_V_per_m2": 13.5, "asymmetry": 0.36}}}, "structure": {"cell": {"a": 5.214, "b": 3.531, "c": 9.288, "beta": 97.74}, "sites": [["V", "2e", 0.2852, 0.25, 0.1535], ["Se", "2e", -0.1162, 0.25, 0.6722], ["Se", "2e", 0.4506, 0.25, 0.6851], ["Se", "2e", 0.7626, 0.25, 0.0445]], "relaxed_in": "r²SCAN+rVV10", "starting_structure": "a calculated one from the Alexandria database"}, "ground_state": {"method": "r²SCAN+rVV10", "program": "dft", "energy_above_hull_meV_per_atom": 50, "magnetic_order": "antiferromagnetic"}, "notes_on_the_results": {"notes": ["Among the atoms of V, Vzz lies along 2 different directions.", "By Löwdin's projections, V's d orbitals hold 3.76 electrons, and dxy + dx²−y² − (dxz + dyz)/2 − dz² is +0.38, with z along the axis of Vzz. These counts move charge from anions to cations, so they compare only between sites with like neighbours, and to about 0.03 electron. A positive imbalance makes Vzz more positive, but uneven p orbitals, which aren't counted, often outweigh it.", "The remaining notes are on the crystal's structure and ground state.", "The crystal's relaxation moved far from the starting structure.", "In its magnetic order, a distortion shifts atoms by up to 0.03 Å, which is averaged out in the structure that is given.", "Calculated moments can open a gap as narrow as this crystal's in one that is really a metal, as r²SCAN's do in TaSe₂, though a real gap may also be wider."]}, "run_times": {"this_property": ["r²SCAN+rVV10 single point with electric field gradients (32 atoms, 64 k-points, spin-polarised): 3.1 min on 16 vCPUs (AMD EPYC).", "r²SCAN+rVV10 single point (32 atoms, 64 k-points, spin-polarised): 3.4 min on 16 vCPUs (AMD EPYC).", "Together these used 1.8 vCPU-hours."]}}